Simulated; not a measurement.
{"title": "La dissolved in NbAl₃", "series": ["Guests in NbAl₃, on the Al site", "Guests in NbAl₃, on the Nb site", "La in intermetallic compounds, on a host atom's site"], "method": "Plane-wave PAW DFT in our DFT code, in a neutral periodic cell of the ideal crystal, of fixed size, at 0 K, with no zero-point energy or spin–orbit coupling. The learned potential PET-OMat-S 1.0 proposed starting structures, and gives none of the values. r²SCAN relaxed them with quicker settings: a 2×2×2 k-mesh, a smearing of 0.2 eV, coarser grids, larger cores for a host's late metals, and plane waves that fade out around 390 eV. r²SCAN's energies are single points at those structures, on a 6×6×5 mesh (interpolated from a coarser one) with that cutoff at 390 eV and a search for lower electronic and magnetic states, and are extrapolated from a smearing of 0.1 eV to none. PBEsol, RPBE and optB86b-vdW gave single points on the coarse mesh, with spin only where r²SCAN has moments and with those structures stretched to each one's own lattice, and take r²SCAN's correction for the mesh. As a second code, VASP repeated r²SCAN's single points on the coarse mesh, at 600 eV and with its own PAW datasets, and takes the same correction. It's left out where its run seems to have lost the guest's moment, or didn't converge.", "definitions": "A solution energy is that of putting one guest atom in the crystal, and is positive where that costs energy. The guest comes from double hexagonal close-packed La. A removed host atom goes to a reservoir at either of two limits. Each is where the host meets that pure element (body-centred cubic Nb; face-centred cubic Al) or, if that comes first, where the other element's vacancies cost nothing. Each method has its own limits, which are named as in r²SCAN. These are outer bounds, which ignore antisites, the host's other compounds and any that the guest would form. A relaxation volume is by how much the defect would swell the crystal at a fixed shape (which the bulk modulus also assumes), from the cell's pressure. The strain energy is roughly what that swelling would take off the solution energy, and hasn't been taken off. A route's highest saddle includes the making of any vacancy, and so is its activation energy in equilibrium, along its easiest direction. Routes and sites that aren't listed aren't compared, and may be lower.", "known_errors": "These solution energies haven't been checked against measurements. In compounds, activation energies were on average 51% off the measured ones, and 9 of 10 were too high. That misses our mark for the values. In tests, a final mesh 1.6 times as dense moved 9 solution energies by 0.03 eV on average (0.9% of their size, and 0.06 eV at most). Cells of twice the size moved 15 solution energies by 0.05 eV on average (1.4% of their size, and 0.19 eV at most). VASP in our DFT code's place moved 9 solution energies by 0.01 eV on average (0.3% of their size, and 0.03 eV at most).", "host": {"name": "NbAl₃", "structure": "TiAl₃ type", "space_group": "I4/mmm (139)", "r²SCAN lattice constants, Å": [3.835, 3.835, 8.579], "r²SCAN bulk modulus, GPa": 136, "supercell": "108 sites, at least 11.5 Å from their images", "formation energy, eV per atom": {"r²SCAN": -0.48, "PBEsol": -0.42, "RPBE": -0.42, "optB86b-vdW": -0.42, "r²SCAN in VASP": -0.48}, "r²SCAN mean Bader charges, e": {"Nb": -0.58, "Al": 0.19}, "r²SCAN chemical potentials, in eV from the pure elements'": {"Nb-rich": {"Nb": 0.0, "Al": -0.64}, "Al-rich": {"Nb": -1.93, "Al": 0.0}}}, "sites": {"on the Nb site": {"solution energy, eV": {"against pure Nb": {"r²SCAN": 3.27, "PBEsol": 2.69, "RPBE": 2.7, "optB86b-vdW": 2.68, "r²SCAN in VASP": 3.25}, "Nb-rich": {"r²SCAN": 3.27, "PBEsol": 2.69, "RPBE": 2.7, "optB86b-vdW": 2.68, "r²SCAN in VASP": 3.25}, "Al-rich": {"r²SCAN": 1.34, "PBEsol": 0.99, "RPBE": 1.02, "optB86b-vdW": 1.0, "r²SCAN in VASP": 1.32}}, "agreement": "r²SCAN, PBEsol, RPBE and optB86b-vdW put its value against pure Nb from 2.68 to 3.27 eV, a spread of 18% of r²SCAN's value.", "in r²SCAN": {"guest's nearest atoms' distances, Å": {"Al": [2.81, 2.82, 2.82, 2.82, 2.97, 2.97, 2.97, 2.97, 2.97, 2.97, 2.97, 2.97]}, "guest's Bader charge, e": 0.28, "guest's Bader volume, Å³": 21.3, "guest's moment, μB": 0.0, "relaxation volume, Å³": 21.4, "those distances in the perfect crystal, Å": {"Al": [2.71, 2.71, 2.71, 2.71, 2.88, 2.88, 2.88, 2.88, 2.88, 2.88, 2.88, 2.88]}, "guest's distance from the site, Å": 0.0, "largest move of a host atom, Å": 0.11, "strain energy of the fixed cell, eV": 0.11, "atoms around the guest (x y z from it, Å)": "Al -1.99 -1.99 0.00; Al 1.99 1.99 0.00; Al 1.99 -1.99 0.00; Al -1.99 1.99 0.00; Al -2.00 0.00 2.20; Al 2.00 0.00 2.20; Al 0.00 2.00 2.20; Al 0.00 -2.00 -2.20; Al 0.00 -2.00 2.20; Al -2.00 0.00 -2.20; Al 2.00 0.00 -2.20; Al 0.00 2.00 -2.20"}}, "on the Al site": {"solution energy, eV": {"against pure Al": {"r²SCAN": 3.45, "PBEsol": 2.97, "RPBE": 3.04, "optB86b-vdW": 2.96, "r²SCAN in VASP": 3.42}, "Nb-rich": {"r²SCAN": 2.8, "PBEsol": 2.4, "RPBE": 2.48, "optB86b-vdW": 2.4, "r²SCAN in VASP": 2.78}, "Al-rich": {"r²SCAN": 3.45, "PBEsol": 2.97, "RPBE": 3.04, "optB86b-vdW": 2.96, "r²SCAN in VASP": 3.42}}, "agreement": "r²SCAN, PBEsol, RPBE and optB86b-vdW put its value against pure Al from 2.96 to 3.45 eV, a spread of 14% of r²SCAN's value.", "in r²SCAN": {"guest's nearest atoms' distances, Å": {"Nb": [2.9, 2.9, 2.9, 2.9], "Al": [2.98, 2.98, 2.98, 2.98, 2.98, 2.98, 2.98, 2.98]}, "guest's Bader charge, e": 0.5, "guest's Bader volume, Å³": 20.2, "guest's moment, μB": 0.0, "relaxation volume, Å³": 20.4, "those distances in the perfect crystal, Å": {"Nb": [2.71, 2.71, 2.71, 2.71], "Al": [2.88, 2.88, 2.88, 2.88, 2.88, 2.88, 2.88, 2.88]}, "guest's distance from the site, Å": 0.0, "largest move of a host atom, Å": 0.19, "strain energy of the fixed cell, eV": 0.1, "atoms around the guest (x y z from it, Å)": "Nb -2.05 2.05 0.00; Nb 2.05 -2.05 0.00; Nb 2.05 2.05 0.00; Nb -2.05 -2.05 0.00; Al -2.02 0.00 -2.20; Al 0.00 2.02 -2.20; Al 0.00 2.02 2.20; Al 2.02 0.00 -2.20; Al 0.00 -2.02 -2.20; Al -2.02 0.00 2.20; Al 2.02 0.00 2.20; Al 0.00 -2.02 2.20", "each Wyckoff site's energy over the lowest, with the quicker settings, eV": [["2b", 0.0], ["4d", 1.56]]}}}, "compared": {"Nb-rich": {"lowest of these sites": {"r²SCAN": "Al site", "PBEsol": "Al site", "RPBE": "Al site", "optB86b-vdW": "Al site", "r²SCAN in VASP": "Al site"}, "each route's highest saddle over the guest on its lowest site, eV": {"by Al vacancies": {"r²SCAN": 3.05, "PBEsol": 3.1, "RPBE": 2.92, "optB86b-vdW": 2.94, "r²SCAN in VASP": 3.06}}}, "Al-rich": {"lowest of these sites": {"r²SCAN": "Nb site", "PBEsol": "Nb site", "RPBE": "Nb site", "optB86b-vdW": "Nb site", "r²SCAN in VASP": "Nb site"}, "each route's highest saddle over the guest on its lowest site, eV": {"by Al vacancies": {"r²SCAN": 5.8, "PBEsol": 5.65, "RPBE": 5.49, "optB86b-vdW": 5.46, "r²SCAN in VASP": 5.8}}}}, "run_times": ["r²SCAN relaxation of the perfect supercell, in our DFT code (108 atoms): 38 s on 16 vCPUs (AMD EPYC).", "r²SCAN single points at the full cutoff, on the fine mesh with a search for lower electronic states, and on the coarse mesh, in our DFT code, 3 runs (108 atoms): 25 to 30 s each on one H100.", "single points in PBEsol, RPBE, optB86b-vdW, in our DFT code, 3 runs (108 atoms): 12 to 14 s each on one H100.", "relaxations of a reference crystal or molecule in each functional, in our DFT code, 8 runs (1 to 4 atoms): 5 to 50 s each on 8 vCPUs (AMD EPYC, Intel Xeon).", "a search for single sites' forms with the learned potential PET-OMat-S 1.0, which only proposes structures, 2 runs (108 atoms): 64 to 78 s each on 4 vCPUs (Intel Xeon).", "r²SCAN relaxations of one site, in our DFT code, 2 runs (108 atoms): 50 to 137 s each on 8 vCPUs (AMD EPYC 9755)."]}